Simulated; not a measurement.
{"formula": "Tl2MoO4", "space_group": "P-3m1", "property": "elastic stiffness", "method": {"name": "r²SCAN, from the stresses under strains of about 1% with the atoms relaxed, at 0 K", "program": "dft", "known_error": "In our tests of r²SCAN on semiconductors and insulators without moments, the bulk modulus was typically 6% from the measured one (167 crystals), and the shear modulus 4%, mostly too high (57)."}, "notes": ["The constants are the independent ones, in Voigt's notation, with x along a and y in the plane of a and b.", "The values leave out spin–orbit coupling.", "The remaining notes are on the crystal's structure and ground state.", "A real form can lie above another if it is made at high pressure or temperature. DFT can also misrank two forms, as r²SCAN puts rutile above anatase, and hcp Co above bcc.", "In a wide-gap oxide of Ti, V, Nb, Ta, Mo or W, the gap in r²SCAN is typically 0 to 15% below the measured edge of absorption, by our tests.", "With spin–orbit coupling a gap in r²SCAN is usually too narrow, so it needn't be nearer the real one than the gap without."], "structure": {"cell": {"a": 6.191, "c": 8.336}, "sites": [["Tl", "1a", 0, 0, 0], ["Tl", "1b", 0, 0, 0.5], ["Tl", "2d", "1/3", "2/3", 0.1821], ["Mo", "2d", "1/3", "2/3", 0.6832], ["O", "2d", "1/3", "2/3", 0.4702], ["O", "6i", 0.1786, 0.8214, 0.7566]], "relaxed_in": "r²SCAN", "starting_structure": "a calculated one from the Materials Project"}, "values": {"bulk_modulus_GPa": null, "shear_modulus_GPa": null, "young_modulus_GPa": null, "poisson_ratio": null, "elastically_stable": false, "elastic_constants_GPa": {"C11": 29.5, "C12": 30.4, "C13": 20.9, "C33": 45.4, "C44": 3.1, "C14": 9.1}, "density_g_per_cm3": 6.83}, "ground_state": {"method": "r²SCAN", "program": "dft", "energy_above_hull_meV_per_atom": 9, "magnetic_order": "none"}, "notes_on_the_results": {"notes": ["The crystal is mechanically unstable, and has no moduli: a strain in the proportions ε₅ = −0.8, ε₆ = 1 lowers its energy.", "The remaining notes are on the crystal's structure and ground state.", "The crystal lies 9 meV per atom above another structure of this formula, a measured one (COD 2103606) in space group C2."]}, "run_times": {"this_property": ["r²SCAN relaxation in a fixed cell for the elastic constants, 5 runs (14 atoms, 100 k-points): from 6 s (1 step) to 18 s (7 steps) on 16 vCPUs (AMD EPYC), summing to 72 s."]}}